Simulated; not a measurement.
{"formula": "Mn2CoPd9", "space_group": "P4/mmm", "property": "magnetic moments under pressure", "method": {"name": "r²SCAN, from cells of slightly less and more volume with the shape and atoms relaxed, at 0 K", "program": "dft", "known_error": "In our tests of r²SCAN on three strongly magnetic metals, the net moment's fall with pressure was within 12% of the measured one in two of them, but three times too small in YFe₂, and in 29 crystals whose d ln m/d ln V was 1 or more, another meta-GGA found no magnetic order in half, and typically differed by a factor of two in the rest."}, "notes": ["The remaining notes are on the crystal's structure and ground state.", "r²SCAN puts the magnetic metals Cr, Fe and Co too low in energy beside many of their compounds, so one that has been made can seem unstable, most of all where that element is among its competing phases.", "r²SCAN can give a metal moments that are too large, or that the real one lacks, and can choose the wrong order."], "structure": {"cell": {"a": 3.871, "c": 11.728}, "sites": [["Mn", "2g", 0, 0, 0.3325], ["Co", "1a", 0, 0, 0], ["Pd", "1c", 0.5, 0.5, 0], ["Pd", "2e", 0, 0.5, 0.5], ["Pd", "2h", 0.5, 0.5, 0.3314], ["Pd", "4i", 0, 0.5, 0.1631]], "relaxed_in": "r²SCAN", "starting_structure": "a calculated one from the Alexandria database"}, "values": {"log_moment_slope_with_log_volume": 0.11, "hydrostatic_bulk_modulus_GPa": 167}, "ground_state": {"method": "r²SCAN", "program": "dft", "energy_above_hull_meV_per_atom": 18, "magnetic_order": "ferromagnetic"}, "notes_on_the_results": {"notes": ["With 2% less and more volume (steps of 0.02 in ln V), and the shape and atoms relaxed, in the same magnetic order, the pressure changes by +3.52 and −3.15 GPa, which is a bulk modulus of 167 GPa. Each 1% of volume changes a by 0.33% and c by 0.33%.", "The integral of the spin density's size, which is 1.20 μB per atom, changes by −0.25% when squeezed and by +0.18% when stretched, so d ln m/d ln V is 0.11. The net moment changes by −0.034 and +0.029 μB per formula unit."]}, "run_times": {"this_property": ["r²SCAN relaxation in a fixed cell, 5 runs (12 atoms, 486 k-points, spin-polarised): from 25 s (1 step) to 48 s (3 steps) on 16 vCPUs (Intel Xeon), summing to 3.0 min."]}}